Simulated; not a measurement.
{"formula": "Co3Ru", "space_group": "P-6m2", "property": "a calculation that gave no result", "of": {"calculation": "a search for hops corrected by DFT", "settings": {"ion": "Co", "by": "interstitial", "directions": 1}}, "method": {"name": "a search for hops corrected by DFT, for the crystal as relaxed in r²SCAN", "program": "UPET 0.3.1, and the DFT code"}, "notes": ["The remaining notes are on the crystal's structure and ground state.", "r²SCAN puts the magnetic metals Cr, Fe and Co too low in energy beside many of their compounds, so one that has been made can seem unstable, most of all where that element is among its competing phases.", "r²SCAN can give a metal moments that are too large, or that the real one lacks, and can choose the wrong order."], "caution": "The crystal's structure or ground state is in some doubt; see the notes after the results.", "structure": {"cell": {"a": 2.574, "c": 8.062}, "sites": [["Co", "1a", 0, 0, 0], ["Co", "2h", "1/3", "2/3", 0.2428], ["Ru", "1b", 0, 0, 0.5]], "relaxed_in": "r²SCAN", "starting_structure": "an ordered model of a disordered alloy, made by putting other elements into a structure from the Materials Project or the Crystallography Open Database and relaxing it with the learned potential PET-OMat"}, "ground_state": {"method": "r²SCAN", "program": "dft", "energy_above_hull_meV_per_atom": 150, "magnetic_order": "antiferromagnetic"}, "notes_on_the_results": {"notes": ["No barrier is given for interstitial Co, since one candidate hop's saddle wasn't reached or wasn't sought, and the learned potential's rough energy halfway along it leaves open that this hop gives a lower path. The search ran in the learned potential PET-OMat, in a supercell of 96 atoms that repeats every 8.9 Å, with the crystal's lattice held. The interstitial is neutral, since the crystal is a metal. As the potential relaxes it in this supercell, without DFT, the interstitial can rest in several forms. Form A is at (0.67, 0.33, 0.00), with 3 Co at 2.04 Å. Form B, which is 0.34 eV higher, is at (0.00, 0.00, 0.36), with 3 Co at 2.18 Å and 1 Ru at 2.25 Å (1 atom of Ru has moved 1.1 Å). Form C, which is 0.41 eV higher, is at (0.67, 0.33, 0.24), with 3 Co at 2.04 Å, 3 more Co at 2.45 Å and 3 Ru at 2.53 Å. Form D, which is 0.43 eV higher, is spread out, with 3 Co atoms off their sites in place of 2, whose sites span 2.46 Å. In r²SCAN, form D is the lowest, and form B is 0.02 eV higher and form A is 0.06 eV higher. Energies are counted from the interstitial's lowest form, and the potential's values, in the same supercell, are in brackets. Those, and the lengths of the hops, come from structures that the potential relaxed and DFT didn't. The interstitial's hop calculated in r²SCAN is one from form A to form A, in which 2 atoms move together, by 1.49 and 1.49 Å, with its saddle at 0.09 eV (0.20). The potential's own energies, on structures that it relaxed and DFT didn't, give 0.20 eV in this supercell. Taken as they stand, DFT's give a path in the ab plane at 0.09 eV. That figure fails a check, so it may be far off, and doesn't count as a value. For such a defect a potential can be much farther from DFT than for a simple ion in a salt. In the supercell the potential has 0.20 eV for the saddle that limits its own easiest path, and on the same structures, with no atom moved, a second potential, MACE-MPA-0, has 0.15 eV.", "The remaining notes are on the crystal's structure and ground state.", "Another structure of this formula, one built by analogy with a form of RuIr₃, in space group I4/mmm, lies 11 meV per atom below the crystal."]}, "run_times": {"this_calculation": ["The learned potential PET-OMat, relaxations and nudged elastic bands for an interstitial's hops (97 atoms, at least 5 paths, minima and saddles relaxed again with 289 atoms): 27 min on 16 vCPUs (AMD EPYC).", "The learned potential PET-OMat, finite-difference Hessian to precondition DFT's steps, 4 runs (97 atoms): 67 to 82 s each on 4 vCPUs (AMD EPYC), summing to 5.2 min.", "r²SCAN single point, 6 runs (97 atoms, 75 k-points, spin-polarised): 4.7 to 7.8 min each on 16 vCPUs (AMD EPYC), summing to 38 min.", "r²SCAN single point, 8 runs (97 atoms, 75 k-points, spin-polarised): 4.6 to 6.9 min each on 32 vCPUs (AMD EPYC), summing to 46 min.", "Together these used 42 vCPU-hours."]}}